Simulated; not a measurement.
{"formula": "NiCuSi", "space_group": "P6_3/mmc", "property": "plasma frequency and Fermi velocity", "method": {"name": "r²SCAN", "program": "The DFT code and BoltzTraP2 26.3.1", "known_error": "In our tests on 28 metals, its plasma frequencies missed the measured ones by 13% in the median and were mostly too high, most of all in the magnets Fe and FeSn, at 1.7 and 2.6 times the measured."}, "notes": ["BoltzTraP2 interpolated the bands from 560 irreducible k-points. The sums over the Fermi surface are at 300 K, without spin–orbit coupling. The plasma frequency is Drude's, unscreened. All electrons are taken to have one mean free path λ, which isn't calculated. Correlations that make electrons heavier are left out."], "values": {"plasma_frequency_eV": 6.62, "rms_fermi_velocity_1e5_m_per_s": 9.08, "resistivity_times_mean_free_path_1e-16_ohm_m2": 10.3, "lowest_plasma_frequency_eV": 5.54, "highest_plasma_frequency_eV": 7.1, "resistivity_times_mean_free_path_along_best_axis_1e-16_ohm_m2": 9.1, "resistivity_times_mean_free_path_along_worst_axis_1e-16_ohm_m2": 14.1}, "structure": {"cell": {"a": 3.965, "c": 4.931}, "sites": [["Ni", "2c", "1/3", "2/3", 0.25], ["Cu", "2a", 0, 0, 0], ["Si", "2d", "1/3", "2/3", 0.75]], "relaxed_in": "r²SCAN", "starting_structure": "a calculated one from the Alexandria database"}, "ground_state": {"method": "r²SCAN", "program": "dft", "energy_above_hull_meV_per_atom": 51, "magnetic_order": "none"}, "notes_on_the_results": {"notes": ["The plasma frequency is 7.10 eV in the ab plane and 5.54 along c, with a root mean square of 6.62. On their own k-mesh, these sums have 0.23 states per eV and atom at the Fermi level.", "The resistivity times λ is 9.10 × 10⁻¹⁶ Ω m² in the ab plane and 14.1 along c, with a harmonic mean of 10.3."]}, "run_times": {"this_property": ["r²SCAN single point with band energies, 4 runs (6 atoms, 800 k-points): from 10 s (bands at 114 k-points) to 16 s (bands at 320 k-points) on 4 vCPUs (AMD EPYC), summing to 52 s.", "r²SCAN single point with band energies (6 atoms, 800 k-points, bands at 560 k-points): 6 s on 16 vCPUs (AMD EPYC).", "BoltzTraP2, band interpolation and Boltzmann transport, 3 runs (6 atoms, 5 bands): from 10 s (114 irreducible k-points) to 13 s (560 irreducible k-points) on 4 vCPUs (AMD EPYC), summing to 35 s.", "Together these used 7.4 vCPU-minutes."]}}